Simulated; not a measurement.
{"material": "amorphous SiO₂/largely crystalline HfO₂ with an oxide layer of 50% Nb and 50% Sc", "family": "dipole layers between amorphous silica and largely crystalline hafnia", "design": {"dopant": "Sc", "codopant": "Nb", "share": 50}, "added_cations_1e14_per_cm2": {"Nb": 3.63, "Sc": 3.63}, "method": "Learned potentials made this structure. NEP89 quenched the two films, and PET-MAD relaxed them, and then, with every mass set to 25 u, melted the middle of the stack at 5000 K, held it at 3200 K for 4.5 ps, cooled it to 1400 K in 9 ps and then to 100 K, and relaxed it. r²SCAN at 500 eV (PAW, Γ point, dipole correction) then relaxed it for up to 12 steps, towards 0.12 eV/Å. Atoms tagged 0 stayed where the potentials put them, and those tagged 2 moved as one body. The undoped stacks' and crystalline oxides' values were calculated beforehand in the DFT code, with the same PAW files. A threshold shift is the vacuum step of a blank, which is the same stack with a layer of HfO₂, less this stack's.", "check_against_measurements": "This method missed its check: for six elements, differences between mean shifts were 0.32 V off, where 0.25 was allowed and predicting no change gives 0.44. That supports a large change's direction, and not its size. The other quantities are unchecked. No measured shift was compared for Nb. Measured with Sc alone, in other stacks: −0.05 V for a whole film of its oxide, with fixed charge taken out (Adachi et al., ECS Transactions 11(4), 157, 2007).", "limits": "There is no silicon channel, gate metal or fixed charge, and the layer was put at the interface by hand. The potentials have no explicit long-range electrostatics. PET-MAD's energies favour large dipoles more than r²SCAN's do, so it probably exaggerates differences between layers. The slab's free faces can set its gap. The melt's height is fixed by an assumed volume for each oxide, which the added thickness mostly repeats.", "note": "This is one small glass. Its step scatters from glass to glass by 0.6 to 1.2 V, depending on the layer, so only the mean of many is a prediction. A state's shares are as the DFT code divides it among the atoms, and another division would give other shares.", "zero_of_the_shifts": "The blank only adds HfO₂ to HfO₂, which should shift nothing, yet its vacuum step lies 0.26 ± 0.05 V from that of the stack with no layer, for an unknown cause. So the zero of these shifts is unsure by about that much, and those from the blank were mostly more negative than the measured ones. This layer's mean shift is negative from the blank and positive from the stack with no layer, so the calculation doesn't show which way it moves a threshold.", "threshold_shift_of_all_cells_V": {"mean": -0.1, "standard_error": 0.065, "cells": 128, "mean_from_the_stack_with_no_layer": 0.164}, "r2SCAN": {"vacuum_step_hafnia_less_silica_eV": -0.795, "slab_gap_eV": 2.795, "highest_filled_state_shares": {"Si": 0.0, "O": 0.95, "Hf": 0.05, "Sc": 0.0, "Nb": 0.0}, "lowest_empty_state_shares": {"Si": 0.01, "O": 0.33, "Hf": 0.02, "Sc": 0.01, "Nb": 0.63}, "threshold_shift_V": -1.227, "largest_force_left_eV_per_angstrom": 0.725, "dopants": {"Nb": {"effective_coordination_number": 4.77, "oxygen_bond_angstrom": 1.927, "share_of_its_oxygens_on_Si": 0.63, "share_of_its_oxygens_on_Hf": 0.26}, "Sc": {"effective_coordination_number": 4.26, "oxygen_bond_angstrom": 2.033, "share_of_its_oxygens_on_Si": 0.59, "share_of_its_oxygens_on_Hf": 0.35}}, "Si_O_Si_bridges": 37, "oxygens_on_one_Si": 22, "O_O_bonds": 0}, "structure_from_the_learned_potentials": {"cell_angstrom": [10.5, 10.5, 29.0], "elements": "Si O Si O Si O Si Si O O O Si O Si O O O Si O O O O Si O Si O O O O Si O O O O O O Si Si Si Si Si O O O O O Si O O O O O O O O O Si O O O Si Si O O O Si O Si O O Si Si O O Hf Hf O O Hf O Hf O O O O Hf Hf O Hf O Hf O O Hf O O O O O Hf O Hf O O O O Hf O O O O Hf O O Hf O O Hf Hf O O Hf O Hf Hf O Hf O O O Hf O O O Hf O O O O O O Hf Hf O O O Sc O O O Sc Nb Nb O O Sc O O O O O O O Nb O O Nb Sc", "tags": "010100001111110111111101100110010010111010000111100000100001010011010010121221122121122112221112211121211111221211112211122212121221221222121222111111111111111111111111", "positions_angstrom": [[3.743, 9.258, 7.171], [1.022, 5.907, 12.261], [0.996, 9.025, 6.329], [3.357, 3.959, 10.446], [5.669, 6.847, 7.337], [3.729, 0.395, 7.384], [1.188, 6.043, 6.01], [9.689, 3.949, 5.778], [6.276, 5.807, 15.585], [1.667, 4.972, 19.854], [5.262, 7.566, 13.741], [8.694, 1.259, 9.226], [1.321, 7.79, 10.349], [1.391, 7.423, 11.942], [6.398, 7.084, 8.762], [6.375, 10.105, 11.24], [8.846, 3.407, 14.606], [5.02, 6.254, 14.704], [0.304, 4.555, 9.789], [8.792, 10.466, 10.225], [3.98, 1.404, 10.583], [7.104, 1.595, 13.444], [3.985, 4.706, 6.131], [0.918, 3.512, 13.253], [2.656, 0.631, 11.147], [5.349, 4.508, 5.206], [6.988, 3.467, 7.039], [8.536, 2.696, 10.009], [3.458, 10.283, 12.289], [10.188, 5.199, 8.444], [9.614, 4.097, 7.406], [9.606, 1.673, 12.741], [8.946, 6.193, 8.729], [3.477, 3.138, 6.37], [0.391, 8.385, 12.848], [4.702, 2.614, 8.451], [8.374, 2.603, 13.315], [7.829, 9.453, 11.122], [4.447, 2.893, 10.012], [4.295, 1.884, 7.067], [7.44, 3.662, 10.743], [2.595, 9.152, 6.022], [4.532, 5.652, 7.382], [8.241, 4.316, 5.073], [0.747, 9.041, 7.94], [1.564, 1.753, 11.621], [3.157, 6.002, 16.832], [7.976, 7.902, 10.577], [8.388, 9.311, 12.685], [8.18, 1.117, 6.035], [0.695, 7.567, 5.663], [9.844, 1.242, 8.044], [0.072, 10.287, 5.841], [0.232, 5.026, 5.192], [1.876, 10.282, 10.045], [2.716, 5.594, 5.606], [6.854, 4.629, 5.888], [5.634, 1.477, 6.255], [7.288, 1.22, 8.446], [7.966, 3.763, 12.257], [9.772, 1.103, 6.393], [0.683, 1.922, 13.025], [5.046, 8.304, 6.834], [3.22, 8.6, 8.564], [7.252, 5.195, 10.305], [7.674, 6.614, 9.619], [6.85, 6.189, 6.398], [1.754, 8.885, 9.219], [0.929, 5.877, 7.621], [10.278, 2.436, 5.595], [9.634, 10.409, 16.407], [7.044, 1.832, 6.95], [5.753, 2.552, 15.532], [3.082, 3.072, 21.914], [8.373, 10.023, 19.838], [1.834, 6.564, 23.5], [5.937, 4.818, 23.924], [6.543, 8.41, 16.605], [2.781, 3.161, 19.805], [0.687, 4.815, 23.927], [1.834, 3.066, 23.5], [6.976, 8.653, 19.522], [8.332, 3.065, 21.915], [1.215, 0.831, 14.057], [9.379, 8.284, 20.296], [9.746, 8.314, 22.396], [7.084, 3.066, 23.501], [3.069, 1.826, 15.821], [8.149, 3.098, 19.797], [0.689, 8.315, 23.921], [4.496, 8.318, 22.396], [5.611, 10.068, 22.111], [4.205, 4.869, 20.289], [8.252, 6.546, 19.77], [4.287, 8.2, 20.193], [0.689, 1.316, 23.923], [8.331, 6.569, 21.914], [9.57, 1.309, 20.226], [4.19, 6.469, 18.105], [5.516, 1.449, 18.648], [3.13, 4.82, 23.873], [0.239, 4.864, 18.189], [0.36, 6.563, 22.111], [6.721, 3.174, 18.333], [6.979, 4.826, 20.212], [4.255, 1.282, 20.299], [2.895, 10.07, 19.739], [6.681, 6.432, 18.328], [0.362, 3.066, 22.11], [3.08, 10.066, 21.913], [4.42, 10.059, 18.332], [9.746, 4.814, 22.397], [9.214, 6.324, 17.985], [0.048, 1.257, 16.373], [0.326, 1.534, 18.548], [0.108, 9.297, 15.673], [8.381, 1.32, 23.872], [1.833, 10.065, 23.498], [5.494, 8.307, 18.297], [9.493, 3.115, 18.312], [1.817, 6.316, 17.671], [9.747, 1.317, 22.397], [5.938, 1.316, 23.926], [7.082, 6.567, 23.499], [5.56, 4.754, 18.807], [3.131, 8.316, 23.871], [2.733, 6.725, 19.79], [3.13, 1.318, 23.866], [1.819, 0.106, 17.752], [8.378, 4.818, 23.869], [4.496, 4.818, 22.397], [9.494, 4.892, 20.194], [8.382, 8.317, 23.873], [8.33, 10.068, 21.915], [6.572, 0.661, 15.286], [5.61, 3.067, 22.112], [3.081, 6.567, 21.914], [5.939, 8.319, 23.923], [5.29, 10.271, 14.049], [0.358, 10.065, 22.111], [1.744, 1.308, 20.003], [4.498, 1.316, 22.395], [7.084, 10.067, 23.502], [5.61, 6.568, 22.109], [1.77, 8.421, 19.727], [8.462, 10.298, 15.264], [1.536, 4.225, 11.238], [3.443, 4.508, 16.323], [9.018, 7.095, 14.672], [4.508, 4.942, 13.91], [7.664, 6.816, 16.522], [9.526, 8.724, 14.054], [3.905, 8.899, 13.692], [4.261, 3.088, 18.451], [1.489, 3.114, 18.204], [5.408, 0.993, 12.273], [2.914, 9.438, 15.157], [3.726, 6.904, 15.573], [9.313, 10.288, 17.978], [7.067, 1.188, 19.9], [5.935, 2.947, 10.766], [0.258, 4.809, 16.17], [6.537, 0.572, 17.182], [1.922, 0.447, 15.878], [4.127, 2.344, 13.304], [2.833, 7.792, 12.583], [4.219, 3.261, 14.876], [10.219, 4.801, 14.428]]}, "structure_after_r2SCAN": {"cell_angstrom": [10.5, 10.5, 29.0], "elements": "Si O Si O Si O Si Si O O O Si O Si O O O Si O O O O Si O Si O O O O Si O O O O O O Si Si Si Si Si O O O O O Si O O O O O O O O O Si O O O Si Si O O O Si O Si O O Si Si O O Hf Hf O O Hf O Hf O O O O Hf Hf O Hf O Hf O O Hf O O O O O Hf O Hf O O O O Hf O O O O Hf O O Hf O O Hf Hf O O Hf O Hf Hf O Hf O O O Hf O O O Hf O O O O O O Hf Hf O O O Sc O O O Sc Nb Nb O O Sc O O O O O O O Nb O O Nb Sc", "tags": "010100001111110111111101100110010010111010000111100000100001010011010010121221122121122112221112211121211111221211112211122212121221221222121222111111111111111111111111", "positions_angstrom": [[3.743, 9.258, 7.171], [1.082, 5.89, 12.251], [0.996, 9.025, 6.329], [3.401, 3.944, 10.438], [5.669, 6.847, 7.337], [3.729, 0.395, 7.384], [1.188, 6.043, 6.01], [9.689, 3.949, 5.778], [6.426, 5.975, 15.528], [1.856, 5.447, 19.439], [5.579, 7.505, 13.37], [8.699, 1.276, 9.216], [1.355, 7.671, 10.267], [1.551, 7.373, 11.864], [6.398, 7.084, 8.762], [6.469, 10.136, 11.207], [8.938, 3.528, 14.55], [5.326, 6.24, 14.384], [0.3, 4.544, 9.78], [8.862, 10.464, 10.157], [4.013, 1.369, 10.587], [7.134, 1.557, 13.659], [3.985, 4.706, 6.131], [0.963, 3.462, 13.12], [2.701, 0.573, 11.146], [5.349, 4.508, 5.206], [6.988, 3.467, 7.039], [8.551, 2.709, 9.999], [3.503, 10.244, 12.294], [10.188, 5.199, 8.444], [9.614, 4.097, 7.406], [9.586, 1.67, 12.738], [8.946, 6.193, 8.729], [3.477, 3.138, 6.37], [0.652, 8.438, 12.732], [4.702, 2.614, 8.451], [8.374, 2.586, 13.395], [7.91, 9.472, 11.068], [4.472, 2.852, 10.02], [4.295, 1.884, 7.067], [7.444, 3.654, 10.751], [2.595, 9.152, 6.022], [4.532, 5.652, 7.382], [8.241, 4.316, 5.073], [0.747, 9.041, 7.94], [1.579, 1.74, 11.482], [3.324, 6.352, 16.403], [8.005, 7.91, 10.559], [8.591, 9.417, 12.572], [8.18, 1.117, 6.035], [0.695, 7.567, 5.663], [9.844, 1.242, 8.044], [0.072, 10.287, 5.841], [0.232, 5.026, 5.192], [1.89, 10.194, 10.085], [2.716, 5.594, 5.606], [6.854, 4.629, 5.888], [5.634, 1.477, 6.255], [7.288, 1.22, 8.446], [7.907, 3.677, 12.28], [9.772, 1.103, 6.393], [0.683, 1.887, 12.879], [5.046, 8.304, 6.834], [3.22, 8.6, 8.564], [7.287, 5.206, 10.347], [7.678, 6.616, 9.625], [6.85, 6.189, 6.398], [1.754, 8.838, 9.212], [0.929, 5.877, 7.621], [10.278, 2.436, 5.595], [9.894, 10.599, 16.203], [7.044, 1.832, 6.95], [5.587, 2.101, 15.871], [3.279, 3.592, 21.464], [8.397, 10.59, 19.38], [2.03, 7.084, 23.05], [6.134, 5.339, 23.474], [6.543, 8.849, 16.054], [2.983, 3.634, 19.368], [0.884, 5.335, 23.477], [2.031, 3.586, 23.05], [7.103, 9.059, 19.324], [8.528, 3.586, 21.465], [1.266, 0.698, 13.78], [9.529, 8.822, 19.855], [9.942, 8.834, 21.946], [7.28, 3.587, 23.051], [2.858, 2.192, 15.493], [8.324, 3.62, 19.365], [0.886, 8.835, 23.471], [4.693, 8.838, 21.946], [5.808, 10.588, 21.661], [4.411, 5.412, 19.82], [8.447, 7.122, 19.367], [4.478, 8.707, 19.708], [0.886, 1.837, 23.473], [8.528, 7.09, 21.464], [9.721, 1.824, 19.785], [4.367, 6.939, 17.599], [5.728, 1.953, 18.186], [3.327, 5.34, 23.422], [0.398, 5.306, 17.816], [0.556, 7.083, 21.661], [6.928, 3.669, 17.853], [7.167, 5.339, 19.74], [4.451, 1.783, 19.804], [3.055, 10.546, 19.306], [6.845, 7.04, 17.961], [0.558, 3.587, 21.66], [3.277, 10.586, 21.463], [4.559, 10.572, 17.819], [9.943, 5.335, 21.947], [9.346, 6.792, 17.536], [0.213, 1.486, 16.007], [0.495, 1.991, 18.151], [0.365, 9.446, 15.537], [8.578, 1.84, 23.422], [2.029, 10.585, 23.048], [5.682, 8.863, 18.014], [9.676, 3.579, 17.878], [1.991, 6.717, 17.21], [9.943, 1.837, 21.947], [6.135, 1.837, 23.476], [7.279, 7.088, 23.049], [5.773, 5.271, 18.33], [3.328, 8.837, 23.421], [2.929, 7.164, 19.348], [3.327, 1.838, 23.416], [1.928, 0.404, 17.465], [8.574, 5.338, 23.419], [4.693, 5.338, 21.947], [9.692, 5.414, 19.743], [8.578, 8.837, 23.422], [8.527, 10.588, 21.465], [6.691, 0.294, 15.401], [5.807, 3.587, 21.662], [3.278, 7.087, 21.464], [6.136, 8.84, 23.473], [5.421, 10.132, 13.894], [0.554, 10.586, 21.661], [1.928, 1.787, 19.59], [4.695, 1.837, 21.945], [7.281, 10.587, 23.052], [5.807, 7.089, 21.659], [1.982, 8.861, 19.34], [8.677, 10.332, 15.149], [1.583, 4.183, 11.18], [3.617, 4.83, 15.969], [9.146, 7.291, 14.441], [4.993, 4.814, 13.745], [7.818, 7.197, 16.178], [9.782, 8.884, 13.888], [4.087, 8.749, 13.59], [4.463, 3.607, 18.026], [1.665, 3.576, 17.807], [5.484, 0.948, 12.311], [3.115, 9.508, 15.041], [3.93, 7.071, 15.008], [9.657, 10.603, 17.768], [7.188, 1.811, 19.587], [5.959, 2.93, 10.734], [0.425, 5.206, 15.787], [7.05, 0.52, 17.362], [2.08, 0.526, 15.595], [4.323, 2.368, 13.325], [3.061, 7.674, 12.365], [4.415, 3.268, 14.884], [10.305, 4.911, 14.117]]}, "run_times": ["melt and quench of 2 cells with the learned potential PET-MAD, 64 runs (168 atoms): 2,104 to 5,550 s each on 4 vCPUs (AMD EPYC, Intel Xeon).", "r²SCAN relaxation, 128 runs (168 atoms): 101 to 1,248 s each on 16 vCPUs (AMD EPYC, Intel Xeon).", "HSE06 single point, 4 runs (168 atoms): 422 to 907 s each on 16 vCPUs (AMD EPYC, Intel Xeon)."]}